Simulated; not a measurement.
{"formula": "Ba2UNpS6", "space_group": "P2_1/c", "property": "Bader charges", "method": {"name": "r²SCAN+rVV10, with Bader's analysis of the density", "program": "our DFT code", "known_error": "In our tests on over 100 crystals, our DFT code's and VASP's mean charges of an element differed by 0.01 e in the median, and by about 0.3 e at most, in perchlorates, where our DFT code's match a calculation with all the electrons."}, "notes": ["A Bader charge is not an oxidation state: in a salt it's usually smaller, and in an alloy it also counts how the atoms share the space.", "Our own script averages the atoms' charges, and gives any maximum of the density on a bond between two like atoms of a non-metal or metalloid to those atoms.", "The values leave out spin–orbit coupling.", "The remaining notes are on the crystal's structure and ground state.", "A partly filled 5f shell has several states in r²SCAN, and a calculation can end in one that is up to 0.1 eV per atom above the lowest, with another gap and another ranking of the magnetic orders.", "The ground state's moments on uranium and neptunium are the spins alone, without the orbital moments that spin–orbit coupling brings. The real moments on uranium and neptunium, and their order, may be quite different, or they may vanish.", "r²SCAN puts the filled 5f levels of uranium and neptunium too high and the empty ones too low, so the real gap may be much wider than r²SCAN's.", "The ground state's two gaps alone don't show whether spin–orbit coupling has inverted the bands.", "With spin–orbit coupling a gap in r²SCAN+rVV10 is usually too narrow, unless the bands are inverted, so it needn't be nearer the real one than the gap without.", "r²SCAN+rVV10 can choose the wrong magnetic order, or give one to a crystal that really has none."], "structure": {"cell": {"a": 7.192, "b": 7.489, "c": 12.602, "beta": 124.76}, "sites": [["Ba", "4e", 0.2337, 0.0639, 0.7507], ["U", "2a", 0, 0, 0], ["Np", "2d", 0.5, 0, 0.5], ["S", "4e", 0.1457, 0.2071, 0.4525], ["S", "4e", 0.2502, 0.6953, 0.455], ["S", "4e", 0.3333, 0.0217, 0.2442]], "relaxed_in": "r²SCAN+rVV10", "starting_structure": "a calculated one from the Alexandria database"}, "values": {"mean_charges_e": {"Ba": 1.52, "U": 2.17, "Np": 1.92, "S": -1.19}, "mean_basin_volumes_Å3": {"Ba": 27.4, "U": 18.4, "Np": 20.1, "S": 30.9}}, "ground_state": {"method": "r²SCAN+rVV10", "program": "our DFT code", "energy_above_hull_meV_per_atom": 0, "magnetic_order": "ferromagnetic"}, "run_times": {"this_property": ["Our DFT code, r²SCAN+rVV10 single point with Bader charges (20 atoms, 72 k-points, spin-polarised): 9.3 min on 16 vCPUs (Intel Xeon)."]}}